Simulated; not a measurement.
{"material": "amorphous Ti₀.₈Al₀.₂O₁.₉ on 3C-SiC", "family": "amorphous insulators on silicon, germanium and other cubic channels", "design": {"channel": "3C-SiC", "host": "Ti", "guest": "Al", "share": 0.2, "nitrogen": 0}, "what": "one periodic stack of amorphous Ti₀.₈Al₀.₂O₁.₉ and 3C-SiC(001), with two interfaces", "formula": "Al6Ti24C60O77Si70", "method": "A stack is periodic, with two abrupt interfaces on 3C-SiC(001), and has no native oxide, interlayer, hydrogen or fixed charge. Both of the channel's faces end in Si. The insulator has just enough extra anions to take the electrons of the faces' cut bonds. The insulator was melted and quenched between the faces by the learned potential PET-MAD, with every mass set to 25 u, under restraints that keep the channel whole, its back bonds free of anions, the anions apart and the film unpolarised. Then r²SCAN relaxed it for up to about eight steps at one k-point, with the channel's inner planes held, and lined up the two sides by the potentials at their atoms. The insulator's edges are medians over 6 cells of the glass alone, which PET-MAD quenched and r²SCAN relaxed. They are from PBE0 with 1/ε∞ of exact exchange, in one snapshot of PET-MAD's zero-point and 300 K vibrations. The channel's edges are HSE06's at r²SCAN's lattice, with the valence edge raised as spin–orbit coupling raises r²SCAN's. The code is our DFT code, but for the channel's lattice and spin–orbit shift and the glass's ε∞, which are VASP's.", "check_against_measurements": {"summary": "This method failed its check, against internal photoemission from one group on 12 channels and photoemission from seven groups on silicon. Between channels, a change in the insulator's conduction edge over the channel's valence edge was 0.68 eV off (root mean square), where 0.5 was allowed and predicting no change gives 0.70. A change of insulator was 0.69 eV off for electrons, against 0.64, and 0.87 for holes, against 0.92. Without silica, both were about twice as far off as predicting no change. Against internal photoemission, the conduction edges of insulators other than silica lay 0.5 eV too low on silicon, on average, and 0.5 eV too high on germanium. Barriers for holes were 0.7 eV too high on average, and Al₂O₃'s and HfO₂'s on silicon 0.9 to 2.3 eV too high. Nine of the alloy channels weren't compared, SiGe among them. The channel's gap, which the barrier for electrons subtracts, is unchecked, as are the density, the permittivity and the bonds.", "properties": {}}, "caveats": ["The potential feels no long-range field, and it sets where the ions near the interface end up, and so the interface's dipole. Melting eight pairs again in r²SCAN moved their mean barriers by up to 0.7 eV, and the standard errors leave that out.", "A stack has a gap if r²SCAN gives it over 0.3 eV at its one k-point. The others are averaged in, and the mean is unsound if they are the majority.", "By our own rule, a cell is partly crystallised if its cations' strongest Bragg peak is over half a perfect crystal's. Glassy ones have 0.15 to 0.4 of it, and some lie between.", "The hybrid's gaps of these glasses can miss those of real films by about 2 eV either way. Silica's is 9.9 eV against a measured 8.9 (Afanas'ev and Stesmans, 2000)."], "this_stack": {"electron_barrier_ev": 0.94, "hole_barrier_ev": 1.559, "r2scan_gap_at_one_k_point_ev": 2.203}, "mean_of_all_stacks": {"electron_barrier_ev": 0.821, "hole_barrier_ev": 1.677, "percent_with_a_gap": 100.0}, "partly_crystallised": false, "strongest_bragg_peak_of_the_cations": 0.314, "mean_atom_of_the_channel_faces": {"bonds_to_insulator_anions": 2.0, "bonds_to_insulator_cations": 0.0, "bonds_along_the_face": 0.0, "share_with_under_four_bonds": 0.0}, "largest_force_left_ev_angstrom": 0.071, "quench_ps": 14.7, "structure_from_learned_potential": {"lattice_angstrom": [[8.708, 4.354, 0.0], [-4.354, 8.708, 0.0], [0.0, 0.0, 28.712]], "sites_fractional": [["Si", 0.0101, 0.0044, 0.4514], ["Si", 0.2973, 0.1009, 0.4539], ["Si", 0.2264, 0.4143, 0.4564], ["Si", 0.5123, 0.5043, 0.452], ["Si", 0.3663, 0.7987, 0.4592], ["Si", 0.7269, 0.9003, 0.4571], ["Si", 0.5825, 0.1929, 0.4507], ["Si", 0.8693, 0.297, 0.4623], ["Si", 0.7978, 0.5999, 0.4515], ["Si", 0.087, 0.696, 0.4488], ["C", 0.2497, 0.2545, 0.4186], ["C", 0.3431, 0.9484, 0.4175], ["C", 0.4499, 0.6585, 0.4193], ["C", 0.5498, 0.3495, 0.4149], ["C", 0.6477, 0.0417, 0.4182], ["C", 0.7514, 0.7521, 0.416], ["C", 0.8481, 0.4441, 0.4185], ["C", 0.9499, 0.1596, 0.42], ["C", 0.0492, 0.8527, 0.4141], ["C", 0.1522, 0.5475, 0.4152], ["Si", 0.099, 0.2057, 0.3804], ["Si", 0.1994, 0.9001, 0.3777], ["Si", 0.3016, 0.6019, 0.3788], ["Si", 0.3986, 0.3005, 0.3784], ["Si", 0.4977, 0.995, 0.3798], ["Si", 0.5987, 0.7046, 0.3798], ["Si", 0.7005, 0.3983, 0.3784], ["Si", 0.7994, 0.1005, 0.38], ["Si", 0.8991, 0.8007, 0.3776], ["Si", 0.0001, 0.495, 0.3796], ["C", 0.15, 0.05, 0.3412], ["C", 0.45, 0.15, 0.3412], ["C", 0.35, 0.45, 0.3412], ["C", 0.65, 0.55, 0.3412], ["C", 0.55, 0.85, 0.3412], ["C", 0.85, 0.95, 0.3412], ["C", 0.75, 0.25, 0.3412], ["C", 0.05, 0.35, 0.3412], ["C", 0.95, 0.65, 0.3412], ["C", 0.25, 0.75, 0.3412], ["Si", 0.0, 0.0, 0.3033], ["Si", 0.3, 0.1, 0.3033], ["Si", 0.2, 0.4, 0.3033], ["Si", 0.5, 0.5, 0.3033], ["Si", 0.4, 0.8, 0.3033], ["Si", 0.7, 0.9, 0.3033], ["Si", 0.6, 0.2, 0.3033], ["Si", 0.9, 0.3, 0.3033], ["Si", 0.8, 0.6, 0.3033], ["Si", 0.1, 0.7, 0.3033], ["C", 0.25, 0.25, 0.2654], ["C", 0.35, 0.95, 0.2654], ["C", 0.45, 0.65, 0.2654], ["C", 0.55, 0.35, 0.2654], ["C", 0.65, 0.05, 0.2654], ["C", 0.75, 0.75, 0.2654], ["C", 0.85, 0.45, 0.2654], ["C", 0.95, 0.15, 0.2654], ["C", 0.05, 0.85, 0.2654], ["C", 0.15, 0.55, 0.2654], ["Si", 0.1, 0.2, 0.2275], ["Si", 0.2, 0.9, 0.2275], ["Si", 0.3, 0.6, 0.2275], ["Si", 0.4, 0.3, 0.2275], ["Si", 0.5, 1.0, 0.2275], ["Si", 0.6, 0.7, 0.2275], ["Si", 0.7, 0.4, 0.2275], ["Si", 0.8, 0.1, 0.2275], ["Si", 0.9, 0.8, 0.2275], ["Si", 1.0, 0.5, 0.2275], ["C", 0.15, 0.05, 0.1896], ["C", 0.45, 0.15, 0.1896], ["C", 0.35, 0.45, 0.1896], ["C", 0.65, 0.55, 0.1896], ["C", 0.55, 0.85, 0.1896], ["C", 0.85, 0.95, 0.1896], ["C", 0.75, 0.25, 0.1896], ["C", 0.05, 0.35, 0.1896], ["C", 0.95, 0.65, 0.1896], ["C", 0.25, 0.75, 0.1896], ["Si", 0.0, 0.0, 0.1516], ["Si", 0.3, 0.1, 0.1516], ["Si", 0.2, 0.4, 0.1516], ["Si", 0.5, 0.5, 0.1516], ["Si", 0.4, 0.8, 0.1516], ["Si", 0.7, 0.9, 0.1516], ["Si", 0.6, 0.2, 0.1516], ["Si", 0.9, 0.3, 0.1516], ["Si", 0.8, 0.6, 0.1516], ["Si", 0.1, 0.7, 0.1516], ["C", 0.25, 0.25, 0.1137], ["C", 0.35, 0.95, 0.1137], ["C", 0.45, 0.65, 0.1137], ["C", 0.55, 0.35, 0.1137], ["C", 0.65, 0.05, 0.1137], ["C", 0.75, 0.75, 0.1137], ["C", 0.85, 0.45, 0.1137], ["C", 0.95, 0.15, 0.1137], ["C", 0.05, 0.85, 0.1137], ["C", 0.15, 0.55, 0.1137], ["Si", 0.0998, 0.2005, 0.0771], ["Si", 0.1973, 0.9038, 0.0771], ["Si", 0.3021, 0.6052, 0.0744], ["Si", 0.3989, 0.3082, 0.0763], ["Si", 0.498, 0.0028, 0.0762], ["Si", 0.5985, 0.7009, 0.0718], ["Si", 0.6998, 0.4014, 0.0754], ["Si", 0.8002, 0.0949, 0.0763], ["Si", 0.8957, 0.796, 0.0736], ["Si", 0.9996, 0.499, 0.0757], ["C", 0.1467, 0.0532, 0.039], ["C", 0.4466, 0.158, 0.041], ["C", 0.3532, 0.4576, 0.0345], ["C", 0.6488, 0.5477, 0.0316], ["C", 0.5433, 0.8566, 0.0341], ["C", 0.8432, 0.9442, 0.0345], ["C", 0.7539, 0.247, 0.041], ["C", 0.0524, 0.3478, 0.0391], ["C", 0.9469, 0.6445, 0.0347], ["C", 0.2454, 0.7588, 0.0393], ["Si", 0.0008, 0.9933, 0.0009], ["Si", 0.2936, 0.1228, 0.0036], ["Si", 0.1973, 0.4072, 0.0012], ["Si", 0.5029, 0.4818, 0.9893], ["Si", 0.3773, 0.8394, 0.9995], ["Si", 0.6823, 0.9225, 0.9934], ["Si", 0.6001, 0.2039, 0.0063], ["Si", 0.9071, 0.2791, 0.0033], ["Si", 0.81, 0.5639, 0.9948], ["Si", 0.1019, 0.7013, 0.0005], ["O", 0.9736, 0.5584, 0.8707], ["Ti", 0.795, 0.5326, 0.8876], ["O", 0.5466, 0.6958, 0.7444], ["Al", 0.3878, 0.6642, 0.9058], ["O", 0.8497, 0.3367, 0.6809], ["O", 0.3567, 0.7477, 0.9559], ["O", 0.6701, 0.8381, 0.505], ["Ti", 0.7476, 0.3016, 0.5597], ["O", 0.219, 0.7384, 0.4796], ["O", 0.2536, 0.5622, 0.5665], ["Ti", 0.7054, 0.8757, 0.8787], ["O", 0.8087, 0.818, 0.7266], ["O", 0.7156, 0.2338, 0.4822], ["O", 0.2386, 0.7095, 0.8716], ["O", 0.3133, 0.449, 0.722], ["O", 0.6448, 0.0764, 0.9749], ["O", 0.6981, 0.844, 0.8059], ["Ti", 0.9991, 0.3939, 0.8311], ["O", 0.6565, 0.5481, 0.4797], ["Ti", 0.5234, 0.6825, 0.8089], ["Al", 0.8928, 0.4906, 0.6459], ["Al", 0.1748, 0.1105, 0.8297], ["O", 0.5538, 0.3139, 0.5565], ["O", 0.985, 0.7322, 0.7977], ["O", 0.2791, 0.174, 0.5567], ["Ti", 0.5501, 0.8581, 0.5549], ["O", 0.5622, 0.8484, 0.6754], ["Ti", 0.7363, 0.9845, 0.7462], ["Ti", 0.0844, 0.4982, 0.5565], ["O", 0.771, 0.0641, 0.6858], ["Ti", 0.1351, 0.0495, 0.5676], ["Ti", 0.3875, 0.5763, 0.613], ["O", 0.14, 0.9341, 0.8494], ["O", 0.1281, 0.4036, 0.4999], ["O", 0.4884, 0.7851, 0.8687], ["Ti", 0.6565, 0.0369, 0.6318], ["Al", 0.3179, 0.8667, 0.8444], ["O", 0.2662, 0.6589, 0.6538], ["O", 0.901, 0.3382, 0.5168], ["O", 0.7751, 0.1559, 0.6027], ["O", 0.5235, 0.189, 0.6491], ["O", 0.3718, 0.8075, 0.7887], ["O", 0.498, 0.6995, 0.5836], ["O", 0.4171, 0.5396, 0.8157], ["O", 0.3509, 0.3788, 0.6296], ["O", 0.3428, 0.9902, 0.9741], ["Ti", 0.1782, 0.8368, 0.6547], ["O", 0.5888, 0.2428, 0.819], ["O", 0.9592, 0.6363, 0.5609], ["O", 0.7631, 0.5641, 0.7342], ["O", 0.0614, 0.2328, 0.8525], ["O", 0.1475, 0.5527, 0.9737], ["Ti", 0.7585, 0.2043, 0.8355], ["O", 0.366, 0.1893, 0.7245], ["O", 0.6021, 0.3304, 0.7306], ["O", 0.8208, 0.0922, 0.7851], ["O", 0.5596, 0.3306, 0.9737], ["O", 0.1207, 0.4757, 0.796], ["O", 0.871, 0.9629, 0.478], ["O", 0.7229, 0.8821, 0.5964], ["Ti", 0.9432, 0.1681, 0.6582], ["O", 0.5132, 0.029, 0.5829], ["Ti", 0.4293, 0.2224, 0.5897], ["O", 0.676, 0.8517, 0.9425], ["O", 0.4201, 0.8631, 0.5072], ["O", 0.7775, 0.6232, 0.9434], ["O", 0.1509, 0.0508, 0.4835], ["Ti", 0.1886, 0.1077, 0.7157], ["O", 0.9977, 0.9182, 0.5568], ["O", 0.5352, 0.533, 0.6637], ["O", 0.7008, 0.6072, 0.8366], ["O", 0.9539, 0.1389, 0.974], ["O", 0.8852, 0.8215, 0.8811], ["Ti", 0.1644, 0.4544, 0.6767], ["O", 0.1083, 0.2674, 0.6878], ["O", 0.3578, 0.0477, 0.8328], ["O", 0.2348, 0.9365, 0.6067], ["O", 0.543, 0.0116, 0.7532], ["O", 0.0341, 0.1617, 0.6024], ["O", 0.2792, 0.919, 0.7055], ["O", 0.0522, 0.8481, 0.9734], ["Ti", 0.9003, 0.7924, 0.5898], ["O", 0.3758, 0.4565, 0.4799], ["O", 0.0557, 0.4381, 0.6166], ["O", 0.8054, 0.3491, 0.8768], ["Al", 0.2922, 0.4478, 0.784], ["O", 0.0465, 0.022, 0.6802], ["O", 0.8555, 0.3504, 0.7896], ["Ti", 0.8113, 0.7064, 0.7772], ["Ti", 0.654, 0.6706, 0.684], ["O", 0.7897, 0.43, 0.5962], ["O", 0.0215, 0.5411, 0.6939], ["Ti", 0.4473, 0.8629, 0.7296], ["O", 0.9441, 0.6502, 0.4749], ["O", 0.443, 0.1471, 0.479], ["O", 0.3091, 0.2813, 0.8071], ["O", 0.7929, 0.6473, 0.6439], ["O", 0.0092, 0.7897, 0.6405], ["O", 0.8639, 0.4131, 0.9732], ["O", 0.4763, 0.5338, 0.9358], ["Al", 0.7759, 0.3836, 0.7355], ["Ti", 0.4427, 0.1667, 0.7897], ["O", 0.1279, 0.093, 0.7711], ["Ti", 0.4657, 0.3377, 0.6901], ["Ti", 0.0449, 0.7628, 0.8561], ["O", 0.2455, 0.2623, 0.9739], ["O", 0.7191, 0.0544, 0.8734]]}, "structure_after_r2scan": {"lattice_angstrom": [[8.708, 4.354, 0.0], [-4.354, 8.708, 0.0], [0.0, 0.0, 28.712]], "sites_fractional": [["Si", 0.0127, 0.0042, 0.4526], ["Si", 0.3001, 0.1003, 0.4536], ["Si", 0.2297, 0.4082, 0.4571], ["Si", 0.5146, 0.5037, 0.4513], ["Si", 0.3685, 0.7944, 0.4602], ["Si", 0.7316, 0.9011, 0.4566], ["Si", 0.5844, 0.1931, 0.4505], ["Si", 0.8709, 0.2958, 0.4588], ["Si", 0.7995, 0.5996, 0.4517], ["Si", 0.0862, 0.6948, 0.4508], ["C", 0.2515, 0.2525, 0.4182], ["C", 0.3459, 0.9461, 0.4187], ["C", 0.4512, 0.658, 0.4193], ["C", 0.551, 0.3489, 0.4146], ["C", 0.6497, 0.0415, 0.4183], ["C", 0.7534, 0.7518, 0.416], ["C", 0.8482, 0.4451, 0.4175], ["C", 0.9521, 0.1576, 0.4195], ["C", 0.0504, 0.8515, 0.4153], ["C", 0.1507, 0.5445, 0.4173], ["Si", 0.1002, 0.2048, 0.38], ["Si", 0.2003, 0.8993, 0.3784], ["Si", 0.3008, 0.6011, 0.3797], ["Si", 0.3996, 0.3005, 0.3783], ["Si", 0.4989, 0.9946, 0.3801], ["Si", 0.5998, 0.7048, 0.3798], ["Si", 0.7006, 0.3987, 0.378], ["Si", 0.8005, 0.0998, 0.3798], ["Si", 0.9007, 0.8008, 0.3779], ["Si", 0.0005, 0.4953, 0.3797], ["C", 0.15, 0.05, 0.3412], ["C", 0.45, 0.15, 0.3412], ["C", 0.35, 0.45, 0.3412], ["C", 0.65, 0.55, 0.3412], ["C", 0.55, 0.85, 0.3412], ["C", 0.85, 0.95, 0.3412], ["C", 0.75, 0.25, 0.3412], ["C", 0.05, 0.35, 0.3412], ["C", 0.95, 0.65, 0.3412], ["C", 0.25, 0.75, 0.3412], ["Si", 0.0, 0.0, 0.3033], ["Si", 0.3, 0.1, 0.3033], ["Si", 0.2, 0.4, 0.3033], ["Si", 0.5, 0.5, 0.3033], ["Si", 0.4, 0.8, 0.3033], ["Si", 0.7, 0.9, 0.3033], ["Si", 0.6, 0.2, 0.3033], ["Si", 0.9, 0.3, 0.3033], ["Si", 0.8, 0.6, 0.3033], ["Si", 0.1, 0.7, 0.3033], ["C", 0.25, 0.25, 0.2654], ["C", 0.35, 0.95, 0.2654], ["C", 0.45, 0.65, 0.2654], ["C", 0.55, 0.35, 0.2654], ["C", 0.65, 0.05, 0.2654], ["C", 0.75, 0.75, 0.2654], ["C", 0.85, 0.45, 0.2654], ["C", 0.95, 0.15, 0.2654], ["C", 0.05, 0.85, 0.2654], ["C", 0.15, 0.55, 0.2654], ["Si", 0.1, 0.2, 0.2275], ["Si", 0.2, 0.9, 0.2275], ["Si", 0.3, 0.6, 0.2275], ["Si", 0.4, 0.3, 0.2275], ["Si", 0.5, 1.0, 0.2275], ["Si", 0.6, 0.7, 0.2275], ["Si", 0.7, 0.4, 0.2275], ["Si", 0.8, 0.1, 0.2275], ["Si", 0.9, 0.8, 0.2275], ["Si", 1.0, 0.5, 0.2275], ["C", 0.15, 0.05, 0.1896], ["C", 0.45, 0.15, 0.1896], ["C", 0.35, 0.45, 0.1896], ["C", 0.65, 0.55, 0.1896], ["C", 0.55, 0.85, 0.1896], ["C", 0.85, 0.95, 0.1896], ["C", 0.75, 0.25, 0.1896], ["C", 0.05, 0.35, 0.1896], ["C", 0.95, 0.65, 0.1896], ["C", 0.25, 0.75, 0.1896], ["Si", 0.0, 0.0, 0.1516], ["Si", 0.3, 0.1, 0.1516], ["Si", 0.2, 0.4, 0.1516], ["Si", 0.5, 0.5, 0.1516], ["Si", 0.4, 0.8, 0.1516], ["Si", 0.7, 0.9, 0.1516], ["Si", 0.6, 0.2, 0.1516], ["Si", 0.9, 0.3, 0.1516], ["Si", 0.8, 0.6, 0.1516], ["Si", 0.1, 0.7, 0.1516], ["C", 0.25, 0.25, 0.1137], ["C", 0.35, 0.95, 0.1137], ["C", 0.45, 0.65, 0.1137], ["C", 0.55, 0.35, 0.1137], ["C", 0.65, 0.05, 0.1137], ["C", 0.75, 0.75, 0.1137], ["C", 0.85, 0.45, 0.1137], ["C", 0.95, 0.15, 0.1137], ["C", 0.05, 0.85, 0.1137], ["C", 0.15, 0.55, 0.1137], ["Si", 0.0999, 0.2006, 0.0772], ["Si", 0.1993, 0.9019, 0.0765], ["Si", 0.3031, 0.603, 0.0747], ["Si", 0.3993, 0.304, 0.077], ["Si", 0.4993, 0.0017, 0.0769], ["Si", 0.5994, 0.7001, 0.0722], ["Si", 0.7007, 0.4001, 0.075], ["Si", 0.8017, 0.0957, 0.0773], ["Si", 0.8963, 0.7958, 0.0741], ["Si", 0.9982, 0.4989, 0.075], ["C", 0.1481, 0.053, 0.04], ["C", 0.4478, 0.1544, 0.0414], ["C", 0.3525, 0.4515, 0.0371], ["C", 0.6481, 0.5465, 0.0309], ["C", 0.5487, 0.8572, 0.0366], ["C", 0.8476, 0.9473, 0.0375], ["C", 0.7557, 0.2449, 0.0411], ["C", 0.0517, 0.3478, 0.0388], ["C", 0.943, 0.644, 0.0335], ["C", 0.2508, 0.7556, 0.0377], ["Si", 0.0025, 0.9941, 0.0027], ["Si", 0.2944, 0.1186, 0.0043], ["Si", 0.1996, 0.4053, 0.0018], ["Si", 0.4992, 0.4688, 0.9938], ["Si", 0.3894, 0.8371, 0.0001], ["Si", 0.6935, 0.9203, 0.9982], ["Si", 0.6029, 0.1954, 0.0071], ["Si", 0.9077, 0.2779, 0.0034], ["Si", 0.8042, 0.5643, 0.9913], ["Si", 0.1009, 0.7006, 0.0017], ["O", 0.0148, 0.5123, 0.8759], ["Ti", 0.8389, 0.4739, 0.8913], ["O", 0.6137, 0.6464, 0.753], ["Al", 0.417, 0.6429, 0.9114], ["O", 0.9164, 0.295, 0.6854], ["O", 0.4272, 0.7544, 0.9558], ["O", 0.6744, 0.8344, 0.5039], ["Ti", 0.774, 0.298, 0.5559], ["O", 0.2203, 0.7363, 0.4808], ["O", 0.3122, 0.5298, 0.5712], ["Ti", 0.7733, 0.8319, 0.8881], ["O", 0.855, 0.7809, 0.7327], ["O", 0.7188, 0.2357, 0.4809], ["O", 0.2766, 0.673, 0.8746], ["O", 0.3724, 0.4072, 0.7277], ["O", 0.6433, 0.0659, 0.9757], ["O", 0.7491, 0.7769, 0.8226], ["Ti", 0.0562, 0.3503, 0.837], ["O", 0.6578, 0.5475, 0.4797], ["Ti", 0.5783, 0.6274, 0.8173], ["Al", 0.9518, 0.4481, 0.6486], ["Al", 0.2449, 0.0791, 0.8327], ["O", 0.5764, 0.3096, 0.5602], ["O", 0.0321, 0.6916, 0.8015], ["O", 0.311, 0.1444, 0.5649], ["Ti", 0.5631, 0.8351, 0.5543], ["O", 0.6277, 0.7979, 0.6833], ["Ti", 0.7844, 0.9524, 0.7329], ["Ti", 0.1424, 0.4688, 0.5619], ["O", 0.836, 0.0303, 0.6749], ["Ti", 0.1746, 0.0111, 0.569], ["Ti", 0.443, 0.5471, 0.6179], ["O", 0.1954, 0.8999, 0.8501], ["O", 0.153, 0.3778, 0.5051], ["O", 0.528, 0.7358, 0.8719], ["Ti", 0.7176, 0.0186, 0.6192], ["Al", 0.3696, 0.8233, 0.8447], ["O", 0.3197, 0.6263, 0.6586], ["O", 0.9125, 0.3391, 0.5115], ["O", 0.8019, 0.1237, 0.579], ["O", 0.5853, 0.1694, 0.6483], ["O", 0.4205, 0.753, 0.7908], ["O", 0.5412, 0.6765, 0.5876], ["O", 0.4689, 0.4869, 0.8223], ["O", 0.3956, 0.3471, 0.6359], ["O", 0.3386, 0.9834, 0.9752], ["Ti", 0.225, 0.8054, 0.658], ["O", 0.6502, 0.1953, 0.822], ["O", 0.0127, 0.6021, 0.5645], ["O", 0.8316, 0.5219, 0.7391], ["O", 0.1257, 0.1921, 0.8578], ["O", 0.1509, 0.5531, 0.9752], ["Ti", 0.823, 0.1525, 0.8342], ["O", 0.4369, 0.1483, 0.7285], ["O", 0.6696, 0.2904, 0.7329], ["O", 0.863, 0.0452, 0.7772], ["O", 0.5692, 0.3252, 0.9758], ["O", 0.1785, 0.4338, 0.8023], ["O", 0.874, 0.9633, 0.4798], ["O", 0.7673, 0.8495, 0.5951], ["Ti", 0.0187, 0.1315, 0.6657], ["O", 0.5466, 0.0023, 0.5848], ["Ti", 0.4679, 0.2036, 0.5941], ["O", 0.731, 0.8399, 0.9514], ["O", 0.4232, 0.8443, 0.511], ["O", 0.7703, 0.6012, 0.9361], ["O", 0.1564, 0.0498, 0.4843], ["Ti", 0.2624, 0.0629, 0.7197], ["O", 0.0387, 0.8808, 0.5562], ["O", 0.5896, 0.4945, 0.668], ["O", 0.7518, 0.5311, 0.8374], ["O", 0.9547, 0.1372, 0.9752], ["O", 0.9519, 0.7814, 0.8922], ["Ti", 0.2292, 0.4159, 0.6807], ["O", 0.1797, 0.2239, 0.6917], ["O", 0.4227, 0.9992, 0.8357], ["O", 0.2774, 0.8967, 0.6074], ["O", 0.6007, 0.9574, 0.7582], ["O", 0.0638, 0.1135, 0.6063], ["O", 0.3476, 0.8801, 0.7063], ["O", 0.0548, 0.8497, 0.9763], ["Ti", 0.9459, 0.7577, 0.5914], ["O", 0.379, 0.4566, 0.4791], ["O", 0.1114, 0.394, 0.6197], ["O", 0.8647, 0.2907, 0.8782], ["Al", 0.3473, 0.3978, 0.7895], ["O", 0.1154, 0.9775, 0.6858], ["O", 0.9243, 0.2952, 0.7921], ["Ti", 0.8573, 0.6664, 0.7843], ["Ti", 0.7179, 0.6264, 0.6909], ["O", 0.8391, 0.3882, 0.6015], ["O", 0.0832, 0.5005, 0.6961], ["Ti", 0.5054, 0.8082, 0.7349], ["O", 0.9427, 0.6499, 0.4775], ["O", 0.4452, 0.1467, 0.4792], ["O", 0.367, 0.2297, 0.8119], ["O", 0.8507, 0.6047, 0.6486], ["O", 0.0545, 0.7623, 0.6425], ["O", 0.8656, 0.4096, 0.9708], ["O", 0.4406, 0.4992, 0.9425], ["Al", 0.8429, 0.3424, 0.7398], ["Ti", 0.5073, 0.1173, 0.7929], ["O", 0.1959, 0.0511, 0.7742], ["Ti", 0.5311, 0.3044, 0.6936], ["Ti", 0.0979, 0.7328, 0.8587], ["O", 0.2472, 0.2594, 0.9755], ["O", 0.7979, 0.007, 0.8739]]}, "definitions": "The barrier for holes is the channel's valence edge less the insulator's, and that for electrons is the insulator's conduction edge less the channel's. By our own rule, the glass's valence edge passes over one filled level for every 20 anions, which in oxides usually puts it 0.2 to 0.7 eV under the highest, and with nitrogen can put it further. Its conduction edge passes over up to as many empty levels that are spread over fewer than ten atoms.", "run_times": ["r²SCAN and HSE06 on the channel's crystal in our DFT code (8 atoms): 9 s on 16 vCPUs (AMD EPYC).", "melt, quench and vibrations of the glass with PET-MAD, 6 runs (116 atoms): 2,775 to 2,867 s each on 4 vCPUs (AMD EPYC).", "r²SCAN relaxation of the glass in our DFT code, 6 runs (116 atoms): 217 to 786 s each on 16 vCPUs (AMD EPYC, Intel Xeon).", "levels of the glass in our DFT code, once with HSE06 and twice with dielectric-dependent PBE0, 6 runs (116 atoms): 371 to 501 s each on 16 vCPUs (AMD EPYC, Intel Xeon).", "melt and quench of the insulator on the channel with PET-MAD, 10 runs (237 atoms): 844 to 1,895 s each on 16 vCPUs (AMD EPYC, Intel Xeon).", "r²SCAN relaxation of the stack in our DFT code, 10 runs (237 atoms): 111 to 315 s each on 16 vCPUs (AMD EPYC, Intel Xeon)."]}